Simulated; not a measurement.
{"formula": "SrYCoO4", "space_group": "P1", "property": "electric field gradients and quadrupole couplings", "method": {"name": "r²SCAN+U (U = 2.3 eV on Co)", "program": "dft", "known_error": "In our tests on 74 crystals, none a known magnet or with a U, 83 quadrupole couplings lay typically 10% from the measured ones, but small ones can be far off, and in four salts with nearly degenerate d orbitals Fe's Mössbauer splittings were mostly 1.6 to 3 times too large."}, "notes": ["The gradients are for atoms at rest. Vzz is the tensor's principal value of largest size. A coupling is the size of eQVzz/h, for the isotope's tabulated quadrupole moment Q (Stone, IAEA, INDC(NDS)-0833, 2021). A site's number counts its element's sites in the structure's order.", "The remaining notes are on the crystal's structure and ground state.", "In a compound of low-spin Fe, Co or Ni without moments, the gap in r²SCAN+U can be too wide as well as too narrow."], "caution": "The crystal's structure or ground state is in some doubt; see the notes after the results.", "values": {"sites": {"Sr1": {"Vzz_1e21_V_per_m2": -3.71, "asymmetry": 0.08, "isotope": "87Sr", "quadrupole_coupling_size_MHz": 27.4, "highest_NQR_line_MHz": 4.56}, "Sr2": {"Vzz_1e21_V_per_m2": -4.15, "asymmetry": 0.39, "isotope": "87Sr", "quadrupole_coupling_size_MHz": 30.6, "highest_NQR_line_MHz": 5.04}, "Sr3": {"Vzz_1e21_V_per_m2": -3.46, "asymmetry": 0.12, "isotope": "87Sr", "quadrupole_coupling_size_MHz": 25.5, "highest_NQR_line_MHz": 4.25}, "Sr4": {"Vzz_1e21_V_per_m2": -2.9, "asymmetry": 0.48, "isotope": "87Sr", "quadrupole_coupling_size_MHz": 21.4, "highest_NQR_line_MHz": 3.5}, "Y1": {"Vzz_1e21_V_per_m2": -7.4, "asymmetry": 0.04}, "Y2": {"Vzz_1e21_V_per_m2": -7.19, "asymmetry": 0.02}, "Y3": {"Vzz_1e21_V_per_m2": -8.44, "asymmetry": 0.05}, "Y4": {"Vzz_1e21_V_per_m2": -5.78, "asymmetry": 0.03}, "Co1": {"Vzz_1e21_V_per_m2": 0.99, "asymmetry": 0.03, "Vzz_axis": "towards a neighbouring O", "isotope": "59Co", "quadrupole_coupling_size_MHz": 10.1, "highest_NQR_line_MHz": 2.16}, "Co2": {"Vzz_1e21_V_per_m2": 1.38, "asymmetry": 0.06, "Vzz_axis": "towards a neighbouring O", "isotope": "59Co", "quadrupole_coupling_size_MHz": 14.0, "highest_NQR_line_MHz": 2.99}, "Co3": {"Vzz_1e21_V_per_m2": 1.52, "asymmetry": 0.03, "Vzz_axis": "towards a neighbouring O", "isotope": "59Co", "quadrupole_coupling_size_MHz": 15.5, "highest_NQR_line_MHz": 3.31}, "Co4": {"Vzz_1e21_V_per_m2": 1.24, "asymmetry": 0.12, "Vzz_axis": "towards a neighbouring O", "isotope": "59Co", "quadrupole_coupling_size_MHz": 12.6, "highest_NQR_line_MHz": 2.69}, "O1": {"Vzz_1e21_V_per_m2": 10.3, "asymmetry": 0.05, "isotope": "17O", "quadrupole_coupling_size_MHz": 6.36, "highest_NQR_line_MHz": 1.91}, "O2": {"Vzz_1e21_V_per_m2": 10.2, "asymmetry": 0.05, "isotope": "17O", "quadrupole_coupling_size_MHz": 6.31, "highest_NQR_line_MHz": 1.89}, "O3": {"Vzz_1e21_V_per_m2": 10.6, "asymmetry": 0.11, "isotope": "17O", "quadrupole_coupling_size_MHz": 6.57, "highest_NQR_line_MHz": 1.97}, "O4": {"Vzz_1e21_V_per_m2": 10.2, "asymmetry": 0.03, "isotope": "17O", "quadrupole_coupling_size_MHz": 6.31, "highest_NQR_line_MHz": 1.89}, "O5": {"Vzz_1e21_V_per_m2": 10.5, "asymmetry": 0.1, "isotope": "17O", "quadrupole_coupling_size_MHz": 6.53, "highest_NQR_line_MHz": 1.96}, "O6": {"Vzz_1e21_V_per_m2": 9.83, "asymmetry": 0.04, "isotope": "17O", "quadrupole_coupling_size_MHz": 6.09, "highest_NQR_line_MHz": 1.83}, "O7": {"Vzz_1e21_V_per_m2": 9.77, "asymmetry": 0.06, "isotope": "17O", "quadrupole_coupling_size_MHz": 6.05, "highest_NQR_line_MHz": 1.81}, "O8": {"Vzz_1e21_V_per_m2": 10.2, "asymmetry": 0.02, "isotope": "17O", "quadrupole_coupling_size_MHz": 6.28, "highest_NQR_line_MHz": 1.88}, "O9": {"Vzz_1e21_V_per_m2": 4.55, "asymmetry": 0.05, "isotope": "17O", "quadrupole_coupling_size_MHz": 2.81, "highest_NQR_line_MHz": 0.844}, "O10": {"Vzz_1e21_V_per_m2": 4.65, "asymmetry": 0.05, "isotope": "17O", "quadrupole_coupling_size_MHz": 2.88, "highest_NQR_line_MHz": 0.863}, "O11": {"Vzz_1e21_V_per_m2": 4.78, "asymmetry": 0.06, "isotope": "17O", "quadrupole_coupling_size_MHz": 2.96, "highest_NQR_line_MHz": 0.888}, "O12": {"Vzz_1e21_V_per_m2": 4.74, "asymmetry": 0.05, "isotope": "17O", "quadrupole_coupling_size_MHz": 2.93, "highest_NQR_line_MHz": 0.879}, "O13": {"Vzz_1e21_V_per_m2": 6.22, "asymmetry": 0.0, "isotope": "17O", "quadrupole_coupling_size_MHz": 3.85, "highest_NQR_line_MHz": 1.15}, "O14": {"Vzz_1e21_V_per_m2": 6.2, "asymmetry": 0.0, "isotope": "17O", "quadrupole_coupling_size_MHz": 3.83, "highest_NQR_line_MHz": 1.15}, "O15": {"Vzz_1e21_V_per_m2": 6.08, "asymmetry": 0.03, "isotope": "17O", "quadrupole_coupling_size_MHz": 3.76, "highest_NQR_line_MHz": 1.13}, "O16": {"Vzz_1e21_V_per_m2": 6.46, "asymmetry": 0.02, "isotope": "17O", "quadrupole_coupling_size_MHz": 4.0, "highest_NQR_line_MHz": 1.2}}}, "structure": {"cell": {"a": 6.521, "b": 7.463, "c": 8.347, "alpha": 63.45, "beta": 67.42, "gamma": 73.37}, "sites": [["Sr", "1a", 0, 0, 0], ["Sr", "1a", -0.0006, 0.2499, 0.4997], ["Sr", "1a", 0.9999, 0.4998, 0.9996], ["Sr", "1a", 0.9998, 0.7503, 0.4997], ["Y", "1a", 0.5599, 0.4257, 0.869], ["Y", "1a", 0.5599, 0.9341, 0.8508], ["Y", "1a", 0.5598, 0.6808, 0.3589], ["Y", "1a", 0.5596, 0.1793, 0.3604], ["Co", "1a", 0.2796, 0.0896, 0.1796], ["Co", "1a", 0.2796, 0.3407, 0.6798], ["Co", "1a", 0.2796, 0.5905, 0.18], ["Co", "1a", 0.2796, 0.8393, 0.6798], ["O", "1a", 0.3097, 0.4646, 0.4223], ["O", "1a", 0.3101, 0.9579, 0.4221], ["O", "1a", 0.2987, 0.0887, 0.6728], ["O", "1a", 0.3114, 0.2114, 0.9217], ["O", "1a", 0.3006, 0.3361, 0.1772], ["O", "1a", 0.3204, 0.8363, 0.1668], ["O", "1a", 0.3222, 0.5835, 0.6715], ["O", "1a", 0.3116, 0.7106, 0.922], ["O", "1a", 0.6037, 0.0585, 0.0989], ["O", "1a", 0.6034, 0.2893, 0.598], ["O", "1a", 0.6032, 0.5397, 0.1006], ["O", "1a", 0.6032, 0.8107, 0.5979], ["O", "1a", 0.9395, 0.8783, 0.7656], ["O", "1a", 0.9393, 0.3864, 0.7647], ["O", "1a", 0.9385, 0.6359, 0.2649], ["O", "1a", 0.9409, 0.1293, 0.2642]], "relaxed_in": "r²SCAN+U (U = 2.3 eV on Co)", "starting_structure": "a calculated one from the Materials Project"}, "ground_state": {"method": "r²SCAN+U", "program": "dft", "energy_above_hull_meV_per_atom": 54, "magnetic_order": "none"}, "notes_on_the_results": {"notes": ["By Löwdin's projections, Co2's d orbitals hold 7.27 electrons, and dxy + dx²−y² − (dxz + dyz)/2 − dz² is −0.03, with z along the axis of Vzz; Co3's d orbitals hold 7.27 electrons, and dxy + dx²−y² − (dxz + dyz)/2 − dz² is −0.03, with z along the axis of Vzz; Co4's d orbitals hold 7.27 electrons, and dxy + dx²−y² − (dxz + dyz)/2 − dz² is −0.04, with z along the axis of Vzz. These counts move charge from anions to cations, so they compare only between sites with like neighbours, and to about 0.03 electron. A positive imbalance makes Vzz more positive, but uneven p orbitals, which aren't counted, often outweigh it.", "The remaining notes are on the crystal's structure and ground state.", "The crystal's relaxation moved far from the starting structure."]}, "run_times": {"this_property": ["r²SCAN+U single point with electric field gradients (28 atoms, 120 k-points): 69 s on 16 vCPUs (Intel Xeon).", "r²SCAN+U single point (28 atoms, 120 k-points): 2.0 min on 16 vCPUs (Intel Xeon).", "Together these used 51 vCPU-minutes."]}}